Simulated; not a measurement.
{"formula": "K2ReBr4Cl2", "space_group": "C2/m", "property": "refractive index and optical absorption", "method": {"name": "r²SCAN+rVV10 by independent particles, moved to HSE06's gap, without excitons, local fields, phonons or spin–orbit coupling", "program": "dft", "known_error": "We have no test on magnets, and in our tests on 54 other crystals with direct gaps over 1.2 eV, it missed the refractive index measured below the gap by 3% on average."}, "notes": ["In a magnet one shift for all transitions is crude, and those within an ion's own shell, which colour many such crystals, are missing. If p, d or f levels of Re form a band edge, spin–orbit coupling mixes them, which can brighten a weak or forbidden transition, though not one that parity forbids, and can shrink the spread between polarisations.", "Spin–orbit coupling, which is left out, may change the gap and this spectrum.", "The onsets share the error of HSE06's gap. In our one test on a magnet of a 4d or 5d metal HSE06's gap was about 2 eV wider than the measured one, and in 44 magnetic insulators of 3d metals it missed by 0.7 eV on average.", "The remaining notes are on the crystal's structure and ground state.", "Without a U, the gap in r²SCAN+rVV10 of a compound with moments on an open d shell can be several times too narrow.", "With spin–orbit coupling a gap in r²SCAN+rVV10 is usually too narrow, so it needn't be nearer the real one than the gap without.", "The magnetic orders were compared without spin–orbit coupling, which is strong on Re, and can change which is lowest.", "r²SCAN+rVV10 can choose the wrong magnetic order, or give one to a crystal that really has none."], "values": {"refractive_index_at_long_wavelengths": 1.95, "electronic_permittivity": 3.79, "refractive_index_at_589_nm": 2.03, "refractive_index_at_589_nm_by_polarisation": {"nearly perpendicular to the bc plane": 1.96, "at 28° from c": 2.05, "at 27° from b": 2.07}, "birefringence_at_long_wavelengths": 0.081, "birefringence_at_589_nm": 0.109, "abbe_number": 13, "onset_of_direct_absorption_at_1_per_μm_eV": 3.08, "onset_above_band_gap_eV": 0.4, "onset_of_direct_absorption_at_10_per_μm_eV": 3.19, "direct_absorption_at_589_nm_per_μm": 0, "efficiency_of_an_ideal_solar_cell_0.5_μm_thick_by_direct_absorption_percent": 2.7}, "structure": {"cell": {"a": 12.206, "b": 7.235, "c": 7.389, "beta": 127.74}, "sites": [["K", "4i", 0.2482, 0, 0.7704], ["Re", "2a", 0, 0, 0], ["Br", "8j", 0.0288, 0.2448, 0.2688], ["Cl", "4i", 0.241, 0, 0.1922]], "relaxed_in": "r²SCAN+rVV10", "starting_structure": "a calculated one from the Alexandria database"}, "ground_state": {"method": "r²SCAN+rVV10", "program": "dft", "energy_above_hull_meV_per_atom": 1, "magnetic_order": "antiferromagnetic"}, "notes_on_the_results": {"notes": ["Every transition is moved up by 1.03 eV, which makes the least direct gap 2.81 eV, as in HSE06. The band gap in HSE06 is 2.68 eV, and without phonons nothing is absorbed between the two.", "The transition across r²SCAN+rVV10's least direct gap is forbidden or nearly so: its Kane energy 2|p|²/m is under 0.01 eV. The first transition at that point whose mean Kane energy is 1 eV or more lies 2.90 eV higher.", "Some polarisation reaches 1 per μm at 3.05 eV, and at 3.14 eV all of them do, a spread of 0.09 eV. The first polarisation lies at 32° from c and the last nearly perpendicular to the bc plane, 72° apart.", "Up to 10 eV, the mean ε₂, smoothed by 0.1 eV, has 5 peaks, of which the lowest in energy and the most prominent are 1.8 at 3.2 eV, 3.1 at 4.3 eV, 3.4 at 6.2 eV and 2.9 at 8.3 eV.", "Sunlight (AM1.5G) offers 4.2 mA/cm² above the band gap of 2.68 eV, of which a film 500 nm thick on a mirror, with no reflection at its front, absorbs 1.3 by direct transitions. With only the radiative loss of a perfect absorber with that gap, a film's efficiency would be 2.7%."]}, "run_times": {"this_property": ["HSE06 single point with band energies (18 atoms, 18 k-points, bands at 6 k-points, spin-polarised): 55 s on 32 vCPUs (Intel Xeon).", "r²SCAN+rVV10 single point with independent-particle optics (18 atoms, 72 k-points, 36-point k-mesh for the optics, 177 bands, k·p interpolation between the k-points, spin-polarised): 95 s on 16 vCPUs (Intel Xeon).", "r²SCAN+rVV10 single point with independent-particle optics (18 atoms, 72 k-points, 1 k-point for the optics, 44 empty bands, spin-polarised): 70 s on 16 vCPUs (Intel Xeon).", "Together these used 73 vCPU-minutes."]}}